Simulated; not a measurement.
{"material": "amorphous As₃₄Ge₂₉S₃₇", "nominal_atomic_percent": {"As": 34.0, "Ge": 29.0, "S": 37.0}, "how_its_cells_were_made": "A learned potential (a NEP) cooled 6 melts of about 100 atoms (starting temperature 1200 K) at 0.7 K/ps, under 0.3 GPa, and another, PET-MAD, annealed them. VASP, in r²SCAN+rVV10 without spin, then relaxed each glass's atoms and volume at 0 K. The melts were cooled under a load, which was chosen to bring six trial glasses near their measured densities. So fast a quench leaves more disorder than a real glass has, and the composition may really crystallise or unmix.", "cell": "Number 2 of 6. One cell's values scatter about the glass's.", "atoms_in_the_cell": {"As": 34, "Ge": 29, "S": 37}, "structure": {"method": "A learned potential's quench, last relaxed in r²SCAN+rVV10 by our DFT code.", "cubic_cell_side_angstrom": 13.723, "positions_angstrom": {"As": [[6.42, 9.48, 2.8], [4.15, 5.3, 2.01], [1.09, 13.22, 11.18], [5.15, 10.58, 0.91], [4.42, 12.89, 1.69], [1.18, 11.09, 3.63], [9.06, 7.61, 9.05], [10.06, 8.39, 3.57], [8.88, 10.05, 2.14], [5.41, 7.11, 7.66], [11.71, 9.91, 4.64], [11.81, 0.6, 7.94], [6.72, 8.36, 9.32], [7.93, 6.38, 1.96], [9.0, 12.24, 3.3], [9.98, 9.8, 8.47], [4.24, 6.29, 11.44], [8.17, 8.36, 5.13], [5.07, 3.12, 1.16], [10.36, 11.83, 5.31], [7.15, 2.79, 2.47], [5.83, 6.6, 0.7], [1.84, 8.93, 6.72], [4.75, 13.02, 4.11], [7.97, 4.67, 6.07], [10.79, 13.47, 9.79], [6.09, 6.05, 9.81], [8.42, 4.21, 0.8], [13.7, 9.3, 8.36], [6.32, 4.47, 13.17], [3.39, 8.44, 10.69], [7.26, 1.76, 9.71], [8.63, 3.75, 9.2], [1.32, 1.08, 8.02]], "Ge": [[0.25, 5.33, 12.06], [8.79, 10.35, 6.42], [11.25, 2.0, 3.44], [13.72, 9.93, 12.88], [6.72, 11.57, 4.14], [9.11, 6.77, 6.7], [3.77, 1.69, 8.23], [11.39, 3.61, 11.27], [7.07, 4.92, 3.74], [12.24, 1.17, 0.23], [3.31, 11.17, 4.89], [7.07, 13.17, 12.07], [1.99, 12.57, 1.86], [11.73, 8.85, 6.92], [2.34, 2.18, 5.49], [0.75, 12.18, 13.43], [13.41, 6.9, 1.53], [2.33, 9.07, 2.86], [2.94, 4.69, 10.09], [0.93, 1.01, 2.57], [9.15, 10.63, 13.23], [10.09, 3.48, 5.78], [10.69, 2.78, 8.12], [12.78, 12.08, 10.19], [4.0, 11.45, 12.04], [1.25, 8.14, 11.81], [6.3, 10.16, 11.25], [3.1, 7.62, 8.38], [6.48, 0.24, 6.62]], "S": [[9.32, 4.36, 11.24], [11.54, 4.11, 4.14], [11.97, 1.47, 11.75], [4.32, 2.78, 6.32], [1.88, 0.06, 6.06], [6.73, 11.34, 6.45], [7.57, 8.93, 12.63], [8.31, 0.69, 8.03], [9.56, 1.51, 4.8], [11.37, 6.63, 6.59], [4.07, 9.09, 4.32], [4.91, 5.46, 4.09], [0.36, 2.25, 0.8], [13.4, 11.49, 8.06], [12.26, 4.0, 9.26], [12.38, 12.71, 0.48], [12.11, 4.73, 13.07], [7.8, 11.73, 10.51], [4.91, 13.52, 8.29], [1.4, 3.6, 11.32], [8.23, 1.3, 11.73], [3.02, 10.82, 7.1], [12.78, 9.11, 0.98], [2.42, 11.66, 10.27], [1.2, 7.23, 3.26], [12.12, 10.24, 11.3], [10.44, 1.75, 1.37], [2.18, 5.58, 8.2], [1.5, 6.55, 13.5], [0.74, 2.94, 6.87], [2.32, 2.63, 3.35], [4.91, 13.57, 11.89], [3.26, 9.21, 0.83], [12.91, 0.6, 3.95], [13.52, 6.92, 10.59], [4.45, 3.05, 9.91], [7.65, 12.36, 0.32]]}}, "density": {"method": "The volume that VASP's r²SCAN+rVV10 gave after the learned potential's quench.", "known_error": "It was about 4% under the measured density in 32 chalcogenide glasses and films.", "g_per_cm3": 3.75}, "thermal_conductivity": {"method": "Calculated by the harmonic theory of Allen and Feldman, in r²SCAN+rVV10 without spin, by our plane-wave PAW DFT code. That relaxed the cell's atoms again at its volume, to 0.003 eV/Å, and found its force constants by perturbation theory, at 300 eV and Γ. They were interpolated to 4×4×4 wavevectors, with the long-ranged forces of the Born charges. A mode's diffusivity sums its couplings to the others by the heat flux, and we gave that sum's delta function a Gaussian's standard deviation of 0.58 meV, which is four spacings of the lower half of the modes. The modes have Bose–Einstein statistics, and the structure is frozen at every temperature. Anharmonicity, the long free paths of sound waves, any electrons' heat and a film's interfaces are left out.", "known_error": "It usually reads low, and it failed its check on changes. For about 35 chalcogenide glasses and films at room temperature, it gave a median of about 0.75 of the measured value, and 0.6 to 1.15 for eight in ten. Most bulk selenides read about 0.7, as did Ge₂Sb₂Te₅, the best-measured film, while one laboratory's films and two Te-rich glasses mostly read high. It followed the changes among bulk Ge–Ga–Se glasses, but among like tellurides it did worse than assuming none. Other temperatures are unchecked, and many such glasses soften or crystallise below 600 K.", "at_300_k_w_per_m_k": 0.168, "along_x_y_and_z_at_300_k_w_per_m_k": [0.164, 0.153, 0.188], "by_temperature_w_per_m_k": {"100 K": 0.142, "150 K": 0.156, "200 K": 0.163, "250 K": 0.166, "300 K": 0.168, "400 K": 0.171, "500 K": 0.172, "600 K": 0.172}}, "dielectric_response": {"method": "Perturbation theory in r²SCAN+rVV10 by our DFT code, on one shifted k-point, with the ions' part from the harmonic modes at Γ. One soft mode can dominate that part in a cell.", "known_error": "These weren't checked against measurements, and defect levels in a quenched cell's gap can inflate them. In 99 chalcogenide cells the electronic constant was a median 6% above that of a method in VASP, and the static one 9%.", "electronic_dielectric_constant": 7.81, "static_dielectric_constant": 10.8, "mean_born_charges_e": {"As": 0.05, "Ge": 2.09, "S": -1.69}}, "run_times": ["r²SCAN+rVV10 relaxation, perturbation theory with a field and Allen–Feldman sums in our DFT code (100 atoms): 1,067 s on 16 vCPUs (AMD EPYC)."]}